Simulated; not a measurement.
{"formula": "BaAg2InGa", "space_group": "Imm2", "property": "Bader charges", "method": {"name": "r²SCAN, with Bader's analysis of the density", "program": "our DFT code", "known_error": "In our tests on over 100 crystals, our DFT code's and VASP's mean charges of an element differed by 0.01 e in the median, and by about 0.3 e at most, in perchlorates, where our DFT code's match a calculation with all the electrons."}, "notes": ["Sites are numbered by element in the order of the structure's list, and are given only where an element's atoms differ by 0.05 e or more.", "A Bader charge is not an oxidation state: in a salt it's usually smaller, and in an alloy it also counts how the atoms share the space.", "Our own script averages the atoms' charges, and gives any maximum of the density on a bond between two like atoms of a non-metal or metalloid to those atoms.", "Electrons between the atoms, as in an electride, count as an atom's unless the density has a maximum there."], "structure": {"cell": {"a": 4.701, "b": 4.747, "c": 11.271}, "sites": [["Ba", "2a", 0, 0, 0], ["Ag", "2a", 0, 0, 0.3853], ["Ag", "2b", 0, 0.5, 0.735], ["In", "2b", 0, 0.5, 0.2496], ["Ga", "2a", 0, 0, 0.6208]], "relaxed_in": "r²SCAN", "starting_structure": "a calculated one from the Alexandria database"}, "values": {"mean_charges_e": {"Ba": 1.28, "Ag": -0.46, "In": -0.07, "Ga": -0.3}, "charges_of_unlike_sites_e": {"Ag1": -0.54, "Ag2": -0.38}, "mean_basin_volumes_Å3": {"Ba": 27.6, "Ag": 25.0, "In": 25.7, "Ga": 22.5}}, "ground_state": {"method": "r²SCAN", "program": "our DFT code", "energy_above_hull_meV_per_atom": 17, "magnetic_order": "none"}, "run_times": {"this_property": ["Our DFT code, r²SCAN single point with Bader charges (5 atoms, 864 k-points): 40 s on 4 vCPUs (AMD EPYC)."]}}